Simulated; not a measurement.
{"formula": "Ca2Au3AlGe4", "space_group": "P-4m2", "property": "electric field gradients and quadrupole couplings", "method": {"name": "r²SCAN", "program": "dft", "known_error": "These runs use's own PAW data, which differ from the ground state's."}, "notes": ["The gradients are for atoms at rest. Vzz is the tensor's principal value of largest size. A coupling is the size of eQVzz/h, for the isotope's tabulated quadrupole moment Q (Stone, IAEA, INDC(NDS)-0833, 2021). A site's number counts its element's sites in the structure's order.", "Spin–orbit coupling is left out, which can move the gradients at and beside Au. In our tests it moved some heavy elements' by next to nothing, and Bi's in Bi₂Se₃ by over half."], "caution": "Some of these results are doubtful; see the notes after them.", "structure": {"cell": {"a": 4.198, "c": 11.417}, "sites": [["Ca", "2g", 0, 0.5, 0.2489], ["Au", "1a", 0, 0, 0], ["Au", "2g", 0, 0.5, 0.6441], ["Al", "1b", 0.5, 0.5, 0], ["Ge", "1c", 0.5, 0.5, 0.5], ["Ge", "1d", 0, 0, 0.5], ["Ge", "2g", 0, 0.5, 0.8615]], "relaxed_in": "r²SCAN", "starting_structure": "a calculated one from the Alexandria database"}, "values": {"sites": {"Ca": {"Vzz_1e21_V_per_m2": 1.43, "asymmetry": 0.06, "isotope": "43Ca", "quadrupole_coupling_size_MHz": 1.41, "highest_NQR_line_MHz": 0.302}, "Au1": {"Vzz_1e21_V_per_m2": -8.05, "asymmetry": 0.0, "Vzz_axis": "along c", "isotope": "197Au", "quadrupole_coupling_size_MHz": 107, "highest_NQR_line_MHz": 53.3}, "Au2": {"Vzz_1e21_V_per_m2": -16.3, "asymmetry": 0.13, "Vzz_axis": "along c (towards a neighbouring Ge)", "isotope": "197Au", "quadrupole_coupling_size_MHz": 215, "highest_NQR_line_MHz": 108}, "Al": {"Vzz_1e21_V_per_m2": -1.68, "asymmetry": 0.0, "isotope": "27Al", "quadrupole_coupling_size_MHz": 5.96, "highest_NQR_line_MHz": 1.79}, "Ge1": {"Vzz_1e21_V_per_m2": -8.86, "asymmetry": 0.0, "isotope": "73Ge", "quadrupole_coupling_size_MHz": 42.0, "highest_NQR_line_MHz": 7.0}, "Ge2": {"Vzz_1e21_V_per_m2": -9.15, "asymmetry": 0.0, "isotope": "73Ge", "quadrupole_coupling_size_MHz": 43.4, "highest_NQR_line_MHz": 7.23}, "Ge3": {"Vzz_1e21_V_per_m2": 3.52, "asymmetry": 0.35, "isotope": "73Ge", "quadrupole_coupling_size_MHz": 16.7, "highest_NQR_line_MHz": 2.75}}}, "ground_state": {"method": "r²SCAN", "program": "dft", "energy_above_hull_meV_per_atom": 86, "magnetic_order": "none"}, "notes_on_the_results": {"notes": ["By Löwdin's projections in the DFT code, Au1's d orbitals hold 9.59 electrons, and dxy + dx²−y² − (dxz + dyz)/2 − dz² is +0.02, with z along the axis of Vzz; Au2's d orbitals hold 9.57 electrons, and dxy + dx²−y² − (dxz + dyz)/2 − dz² is +0.03, with z along the axis of Vzz. These counts move charge from anions to cations, so they compare only between sites with like neighbours, and to about 0.03 electron. A positive imbalance makes Vzz more positive, but uneven p orbitals, which aren't counted, often outweigh it.", "The gradient at Au1 and Au2 is less sure than the known error says. Those of linear gold(I) were 11 to 38% too small, and those of square-planar gold(III) up to 1.9 mm/s off, most of all where the measured one is near zero.", "At Ca, Al, Ge1, Ge2 and Ge3, a coarser mesh of k-points may change the gradient by up to a quarter, or by 0.04 × 10²¹ V/m² where it is small."]}, "run_times": {"this_property": ["r²SCAN single point with electric field gradients (10 atoms, 1,960 k-points): 55 s on 4 vCPUs (AMD EPYC).", "r²SCAN single point with electric field gradients on a coarser k-mesh as a check (10 atoms, 968 k-points): 82 s on 4 vCPUs (Intel Xeon).", "r²SCAN single point (10 atoms, 432 k-points): 39 s on 4 vCPUs (AMD EPYC).", "Together these used 12 vCPU-minutes."]}}